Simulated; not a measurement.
{"formula": "Fr3Lu(PO4)2", "space_group": "P-3m1", "property": "point defect", "of": {"defect": "interstitial H"}, "method": {"name": "r²SCAN supercell at one k-point, searched from several starting structures in PBEsol, corrected for its size, and set against HSE06's band edges", "program": "VASP 6.6.1, with our DFT code for the band edges and the permittivity, and pydefect 0.10.1 for the correction", "known_error": "Hydrogen's levels were 0.07 eV from measured ones on average in eight semiconductors, though in wide gaps it came out deep where a shallow state is also seen; formation energies were 0.5 eV off for Schottky and Frenkel pairs, nearly all in halides, and a like calculation of neutral oxygen vacancies was 0.8 eV off."}, "notes": ["Charges from +1 to −1 were calculated, in a supercell of 56 atoms whose images lie 10.5 Å apart. There, at one mean-value k-point, away from Γ, VASP relaxed twelve defect structures with PBEsol, and then, with r²SCAN, the best at each charge that the defect held. A relaxation stops, often at its first step in the second functional, once it is predicted to gain under 4 meV more in the first or 8 meV in the second, and that gain is counted. One that runs out of steps may have up to 50 meV left. The size correction (after Kumagai and Oba) uses a static permittivity of 9.5 to 11.4 by axis.", "Only its likeliest places were calculated, so a lower one may have been missed. Only the nearest neighbours are listed, so longer bonds may be left out. HSE06 often makes so wide a gap too narrow, by a few tenths of an eV or, in the widest, by over 2 eV, so levels may lie further from one edge or both than is given, and one just inside the true gap may be missed. The edges' error also passes into the formation energies of charged states, and of those with a shallow or localised carrier.", "The remaining notes are on the crystal's structure and ground state.", "Nearly all the compounds of Fr from which the hull is built are copies of like elements' compounds, so a missing competing phase is likelier than usual.", "The gap in r²SCAN is typically 20 to 30% too narrow, by our tests."], "values": {"host_band_gap_eV": 6.08, "stable_charges": [1, -1], "transition_levels": [{"charges": "+1/-1", "above_valence_band_eV": 4.35, "below_conduction_band_eV": 1.73}], "formation_energy_with_fermi_level_at_valence_band_top_eV": {"+1": -1.71, "0": 3.2, "-1": 6.99}, "formation_energy_with_fermi_level_in_mid_gap_eV": 1.33, "growth_for_these_energies": {"favours_the_defect": "most", "chemical_potentials_from_elements_at_0_K_eV": {"H": -0.71}, "in_equilibrium_with": ["H₂ gas at 1000 K and 1 bar"]}}, "structure": {"cell": {"a": 5.768, "c": 8.76}, "sites": [["Fr", "1a", 0, 0, 0], ["Fr", "2d", "1/3", "2/3", 0.2264], ["Lu", "1b", 0, 0, 0.5], ["P", "2d", "1/3", "2/3", 0.6967], ["O", "2d", "1/3", "2/3", 0.8714], ["O", "6i", 0.1865, 0.8135, 0.6382]], "relaxed_in": "r²SCAN", "starting_structure": "a guess, made by putting other elements into a known structure and scaling its cell"}, "ground_state": {"method": "r²SCAN", "program": "our DFT code", "energy_above_hull_meV_per_atom": 0, "magnetic_order": "none"}, "notes_on_the_results": {"notes": ["Aligned by the mean electrostatic potential, HSE06's valence-band top lies 0.81 eV below r²SCAN's, and its conduction-band bottom 0.09 eV above r²SCAN's, whose gap is 5.17 eV with the supercell's settings. These values leave out spin–orbit coupling, which hardly changes the ground state's gap. Unless it is said below, a deep level stays put while those edges move, so its depth changes by that edge's shift.", "The level (+1/−1) takes more than one electron at once (negative U), and there the charge 0 lies 0.56 eV higher.", "At a charge of +1, it has 1 O at 1.02 Å. At a charge of −1, it has 3 O at 2.70 to 3.27 Å, 4 Fr at 2.74 Å and 2 P at 3.20 to 3.27 Å, and 3 O atoms have moved 0.6 to 0.8 Å off their sites.", "H₂ is taken as no richer than at 1000 K and 1 bar, and all else is at 0 K. Steam and hydrogen's other gaseous compounds are counted only as solids at 0 K, so in a crystal that hydrogen reduces easily the true formation energy is higher. With the Fermi level less than 1.71 eV above the valence-band top its energy is below zero, so it would form until it had pushed the Fermi level back."]}, "run_times": {"this_property": ["Our DFT code, r²SCAN single point (14 atoms, 48 k-points): 12 s on 4 vCPUs (Intel Xeon).", "Our DFT code, HSE06 single point with band energies (14 atoms, 36 k-points, bands at 2 k-points): 2.6 min on 16 vCPUs (Intel Xeon).", "Our DFT code, r²SCAN single point with band energies (14 atoms, 100 k-points, bands at 4 k-points): 16 s on 4 vCPUs (Intel Xeon).", "Our DFT code, r²SCAN DFPT Γ-point phonons, permittivity and Born charges with their ground state (14 atoms, 48 k-points, 4×4×4 k-mesh for the field's response in a reduced basis): 3.2 min on 16 vCPUs (AMD EPYC).", "pydefect, finite-size charge corrections, 12 runs: 2 to 3 s each on 4 vCPUs (Intel Xeon), summing to 26 s.", "Its runs, timed or not, include those on the perfect crystal, and any on an element, but not those behind its hull of competing phases."]}}